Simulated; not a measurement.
{"formula": "Fe", "space_group": "Im-3m", "property": "the thermal expansion, the Grüneisen parameter, and the volume and bulk modulus when warm", "method": {"name": "quasi-harmonic phonons, starting from the crystal as relaxed in r²SCAN", "program": "The DFT code; the learned potential PET-OMat", "settings": {"functional": "r2SCAN", "axes": false}, "run_in": "r²SCAN", "by_quantity": ["bulk modulus: r²SCAN, Reuss's bound at 300 K", "Grüneisen parameter, linear thermal expansion: r²SCAN, quasi-harmonic to first order, at 300 K", "heat capacity: r²SCAN, quasi-harmonic to first order, at constant pressure, with the electrons' part, if any, at 300 K", "mean linear thermal expansion: r²SCAN, quasi-harmonic to first order"], "in_general": "Phonons at a few wavevectors are calculated with the crystal pulled and pushed, after relaxing it in the chosen functional. Grüneisen's relation gives the expansion, at the volume of 0 K. Further anharmonicity and magnetic disorder are left out. For 50 simple crystals at 300 K, PBEsol and r²SCAN were typically 5–10% off measurement, and one time in ten a quarter off (Adachi, 2009; Corruccini and Gniewek, 1961; others). The DFT code gives the forces and stresses. Our own scripts take the compliance and the phonons by finite differences, and sum over the modes. Learned potentials, on structures that they relaxed, usually guide the choice of wavevectors and swelling.", "caveats": ["Learned potentials only chose its wavevectors and screened its stability.", "Here the full approximation takes each frequency as a straight line in the strain. In our test on seven cubic crystals, a fifth to a third of its rise over the first-order value came from that simplification.", "This first-order formula was chosen here over the full quasi-harmonic one because it matched measured expansions better, and this crystal may have been among those compared."]}, "notes": ["Thermal expansion, quasi-harmonic to first order, in the DFT code with r²SCAN. The phonons are frozen waves at 8 special wavevectors, in supercells of up to 6 atoms, with the crystal pulled and pushed by up to 0.8%. The wavevectors were chosen by the learned potential PET-OMat, which gives 13.3 × 10⁻⁶/K for the mean coefficient, on a structure that the potential relaxed and DFT didn't. In our tests such a set typically missed a denser one's mean coefficient by 1%, and one time in ten by 4%."], "caution": "Some of these results are doubtful; see the notes after them.", "structure": {"cell": {"a": 2.866}, "sites": [["Fe", "2a", 0, 0, 0]], "relaxed_in": "r²SCAN", "starting_structure": "a measured one from the Crystallography Open Database"}, "values": {"mean_linear_thermal_expansion_at_300_K_by_r²SCAN_in_10⁻⁶/K": 11.9, "mean_linear_thermal_expansion_from_300_to_1000_K_by_r²SCAN_in_10⁻⁶/K": 12.8, "mean_Grüneisen_parameter_at_300_K_by_r²SCAN": 1.88, "thermal_pressure_coefficient_at_300_K_by_r²SCAN_in_MPa/K": 6.13, "Reuss_bulk_modulus_at_300_K_by_r²SCAN_in_GPa": "167.8 (and 176.2 at 0 K without vibrations)", "heat_capacity_at_constant_pressure_at_300_K_by_r²SCAN_in_J/(K·mol_of_atoms)": 23.8, "volume_at_300_K_with_vibrations_by_r²SCAN_in_Å³_per_atom": "11.92 (and 11.77 without them)", "mean_linear_thermal_expansion_at_300_K_in_the_full_quasi-harmonic_approximation_by_r²SCAN_in_10⁻⁶/K": 12.6, "share_of_the_positive_part_of_the_expansion_at_300_K_that_modes_with_a_negative_Grüneisen_parameter_cancel_by_r²SCAN_in_%": 0}, "notes_on_the_results": {"notes": ["At 300 K the mean linear coefficient is 11.9 × 10⁻⁶/K. The mean coefficient is 6.4 at 100 K, 10.6 at 200 K, 12.4 at 400 K, 12.7 at 500 K, 13.0 at 700 K, 13.3 at 1000 K and 13.5 at 1300 K, and averages 12.8 from 300 to 1000 K. The modes and the stiffness are kept as at 0 K, so a real crystal's coefficient usually rises further when hot.", "At 300 K the coefficient is the mean Grüneisen parameter, 1.88, times the heat capacity, 3.27 J/(K cm³), over three times the bulk modulus, 172.3 GPa by Reuss's bound, all at the volume that zero-point motion gives at 0 K. The first two multiply to the thermal pressure coefficient, by which the pressure rises at fixed volume: 6.13 MPa/K. The full quasi-harmonic approximation, which lets the crystal soften as it swells, gives 12.6 × 10⁻⁶/K, which is no surer. Here the full approximation takes each frequency as a straight line in the strain. In our test on seven cubic crystals, a fifth to a third of its rise over the first-order value came from that simplification.", "The lowest third of the modes, at 142 cm⁻¹ on average, have a Grüneisen parameter of 1.90, and add 4.1 × 10⁻⁶/K to the mean coefficient. For the middle third (217 cm⁻¹) those are 1.77 and 3.6, and for the highest (273 cm⁻¹) 2.01 and 3.9. In our test, a finer set of wavevectors typically moved such a parameter by under 0.1, but by up to 0.4, and a frequency by up to 6%. The electrons add 0.2 × 10⁻⁶/K to the mean coefficient. No mode at these wavevectors has a negative Grüneisen parameter.", "Zero-point motion changes the static crystal's volume by +0.58%, and warming to 300 K by a further +0.68%, which makes 11.92 Å³ per atom. That takes the bulk modulus from the static crystal's 176.2 GPa to 167.8. The heat capacity at 300 K is 23.3 J/(K·mol of atoms) at constant volume, and 23.8 at constant pressure. Of each, 0.5 is the electrons'.", "The calculated modes' frequencies follow, in cm⁻¹ at the volume of 0 K, with each one's Grüneisen parameter under an even pressure in brackets. At q = (1/6, 1/6, 0), which stands for 7.4% of the zone: 58 (2.49), 96 (1.39), 152 (2.07). At N, which stands for 3.7% of the zone: 153 (1.71), 240 (1.23), 289 (2.30). At q = (1/3, 1/6, 1/6), which stands for 14.8% of the zone: 125 (1.91), 149 (2.02), 237 (2.08). At q = (1/2, 1/3, 1/6), which stands for 29.6% of the zone: 163 (1.84), 218 (1.75), 283 (2.17). At q = (1/2, 1/6, 0), which stands for 14.8% of the zone: 169 (1.82), 205 (1.58), 258 (2.14). At q = (2/3, 1/6, 1/6), which stands for 14.8% of the zone: 194 (1.56), 248 (1.80), 284 (1.94). At q = (1/2, 1/2, 1/3), which stands for 7.4% of the zone: 199 (1.92), 221 (2.08), 257 (2.35). At q = (5/6, 1/6, 0), which stands for 7.4% of the zone: 254 (1.54), 276 (1.55), 290 (1.91). Here q is in the reciprocal axes of the conventional cell.", "In DFT the crystal is stable at the wavevectors that were calculated, near the volume that zero-point motion gives it, and hasn't been tested elsewhere. The electrons are smeared by 0.25 eV, which can hide an instability that comes from states near the Fermi level. The crystal is stable throughout the zone in the learned potential PET-OMat, on a structure that the potential relaxed and DFT didn't. Left out are defects, melting and other changes of phase, and any anharmonicity beyond the modes' shift with strain. The spins keep their order at 0 K, so what its loss does to the volume, which makes Invar and other magnets shrink, is left out too. In our test the first-order coefficient in plain r²SCAN was 15% too low for Ti, and 11% for Cu."], "on_the_method": {"caveats": ["The crystal is stable throughout the zone in the learned potential PET-OMat, on a structure that the potential relaxed and DFT didn't. Left out are defects, melting and other changes of phase, and any anharmonicity beyond the modes' shift with strain. The spins keep their order at 0 K, so what its loss does to the volume, which makes Invar and other magnets shrink, is left out too. In our test the first-order coefficient in plain r²SCAN was 15% too low for Ti, and 11% for Cu.", "The wavevectors were chosen by the learned potential PET-OMat, which gives 13.3 × 10⁻⁶/K for the mean coefficient, on a structure that the potential relaxed and DFT didn't. In our tests such a set typically missed a denser one's mean coefficient by 1%, and one time in ten by 4%.", "For the middle third (217 cm⁻¹) those are 1.77 and 3.6, and for the highest (273 cm⁻¹) 2.01 and 3.9. In our test, a finer set of wavevectors typically moved such a parameter by under 0.1, but by up to 0.4, and a frequency by up to 6%."]}}, "run_times": {"this_calculation": ["The learned potential PET-OMat, relaxation, and quasi-harmonic phonons in supercells (1-atom unit cell): 21 s on 4 vCPUs (AMD EPYC).", "r²SCAN single point, 12 runs (spin-polarised): from 7 s (1 atom, 27×27×27 k-mesh) to 2.9 min (6 atoms, 384 k-points) on 4 vCPUs, summing to 11 min.", "r²SCAN single point, 12 runs (6 atoms, spin-polarised): from 24 s to 83 s (both of those: 420 k-points) on 16 vCPUs, summing to 8.4 min.", "Together these used 3.0 vCPU-hours."]}}